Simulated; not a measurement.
{"formula": "Mn2Ge3O8", "space_group": "C2/m", "property": "magnetocrystalline anisotropy and orbital moments", "method": {"name": "r²SCAN with spin–orbit coupling, in the projected form, by second variation", "program": "dft", "known_error": "On insulators with first-row d³ or high-spin d⁵ ions in our tests, it missed the measured anisotropy by up to 0.35 meV per magnetic atom. On eight of those in the DFT code, second variation missed by up to 0.13 meV, which was half of that crystal's measured value, and gave the wrong sign for one with a tiny anisotropy. r²SCAN has no unique form for spins that can tilt. On 60 random magnets with small cells, in the DFT code but with older PAW data and coarser k-meshes, the spin–orbit part in its multicollinear form, which we trust less, differed from the projected form's by a median of 21%, and had the other sign for 6. In the projected form, second variation came within 10% of self-consistent runs for 56 of the 58 of those that had both."}, "notes": ["The anisotropy is for 0 K, and includes the dipolar energy.", "An element's sites are numbered as they come in the structure.", "The remaining notes are on the crystal's structure and ground state.", "In our tests on oxides of divalent Mn or Ni, the gap in r²SCAN with a U was mostly too narrow, by up to 1.8 eV.", "r²SCAN+U can choose the wrong magnetic order, or give one to a crystal that really has none."], "caution": "Some of these results are doubtful; see the notes after them.", "values": {"anisotropy_constant_MJ_per_m3": 0.031, "anisotropy_energy_meV_per_magnetic_atom": 0.014, "easy_axis": "[1 0 0.20]", "hard_axis": "[0.11 0 1]", "direction_is_clear_of_the_known_error": false}, "structure": {"cell": {"a": 10.498, "b": 5.771, "c": 4.881, "beta": 109.36}, "sites": [["Mn", "4i", 0.2809, 0, 0.8461], ["Ge", "2a", 0, 0, 0], ["Ge", "4h", 0, 0.2629, 0.5], ["O", "4i", 0.1007, 0, 0.4046], ["O", "4i", 0.3935, 0, 0.5618], ["O", "8j", 0.1067, 0.2236, 0.8926]], "relaxed_in": "r²SCAN+U (U = 1.7 eV on Mn)", "starting_structure": "a calculated one from the Alexandria database"}, "ground_state": {"method": "r²SCAN+U", "program": "dft", "energy_above_hull_meV_per_atom": 4, "magnetic_order": "antiferromagnetic"}, "notes_on_the_results": {"notes": ["In the calculated order, spins are parallel out to 3.41 Å, and opposed in 2/3 of the Mn–Mn pairs at 4.33 Å and in all at 4.88 Å. The real crystal's pattern can be another.", "Spin–orbit coupling is added to the collinear state by second variation. In r²SCAN the spin moments within atomic spheres are Mn ±4.16, O3 ±0.05 μB. This calculation leaves out the U, so its moments and gap differ from the ground state's. Without spin–orbit coupling, and on a rough k-mesh, the gap is about 1.8 eV.", "The easiest direction comes out as [1 0 0.20]. Spins along b cost 0.0136 meV per magnetic atom more, and along [0.11 0 1], the hardest, 0.1365. The barrier between the first two is K = 0.0312 MJ/m³. K is less than semilocal functionals usually miss by in an insulator, so which direction is easier isn't settled.", "In meV per magnetic atom, the energy along b less that along [1 0 0.20] is made of +0.0384 from spin–orbit coupling in second variation and −0.0249 from the dipolar fields between the atoms (without a sample's shape). Half the change in each element's spin–orbit energy is Mn +0.0429, Ge −0.0004, O −0.0033. That splits what two elements cause together equally between them, and would add up to the first part if second order were exact.", "Orbital moments projected on orthogonalised (Löwdin) atomic orbitals are all under 0.002 μB.", "The dipolar part is summed over the spin density of the run without spin–orbit coupling. It leaves out each atom's field on itself, taking an atom to be all the points that lie nearest to it. With touching spheres as the atoms, it would be −0.0328 meV per magnetic atom, in place of −0.0249.", "In its projected form, r²SCAN sees the spin density only along the direction that is being tested, so a tilt of the spins away from that direction has no exchange field.", "The finest k-mesh has 256 points, with a smearing of 0.05 eV. The directions are compared by their free energies at that smearing. The PAW data and the cutoff, of 594 eV, are the defaults of the DFT code."]}, "run_times": {"this_property": ["r²SCAN single point (26 atoms, 32 k-points, spin-polarised): 37 s on 4 vCPUs (Intel Xeon).", "NumPy and SciPy, dipolar sum over the spin density: 35 s on 4 vCPUs (Intel Xeon).", "r²SCAN single point with force-theorem magnetic anisotropy, continued from the converged state, 2 runs (26 atoms, 32 k-points, spin-polarised): 1.9 min and 5.5 min (256-point k-mesh for the non-self-consistent bands) on 4 vCPUs (Intel Xeon).", "Together these used 34 vCPU-minutes."]}}